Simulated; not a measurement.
{"material": "amorphous SiO₂/largely crystalline HfO₂ with an oxide layer of 75% Ta and 25% Sr", "family": "dipole layers between amorphous silica and largely crystalline hafnia", "design": {"dopant": "Ta", "codopant": "Sr", "share": 25}, "added_cations_1e14_per_cm2": {"Sr": 1.81, "Ta": 5.44}, "method": "Learned potentials made this structure. NEP89 quenched the two films, and PET-MAD relaxed them, and then, with every mass set to 25 u, melted the middle of the stack at 5000 K, held it at 3200 K for 4.5 ps, cooled it to 1400 K in 9 ps and then to 100 K, and relaxed it. r²SCAN at 500 eV (PAW, Γ point, dipole correction) then relaxed it for up to 12 steps, towards 0.12 eV/Å. Atoms tagged 0 stayed where the potentials put them, and those tagged 2 moved as one body. The undoped stacks' and crystalline oxides' values were calculated beforehand in the DFT code, with the same PAW files. A threshold shift is the vacuum step of a blank, which is the same stack with a layer of HfO₂, less this stack's.", "check_against_measurements": "This method missed its check: for six elements, differences between mean shifts were 0.32 V off, where 0.25 was allowed and predicting no change gives 0.44. That supports a large change's direction, and not its size. The other quantities are unchecked. Measured with Sr alone, in other stacks: the most negative of five caps of unknown dose (Kirsch et al., Applied Physics Letters, 2008), whose shifts were 0.25 to 0.6 V in size (Sivasubramani et al., VLSI Symposium 2007).", "limits": "There is no silicon channel, gate metal or fixed charge, and the layer was put at the interface by hand. The potentials have no explicit long-range electrostatics. PET-MAD's energies favour large dipoles more than r²SCAN's do, so it probably exaggerates differences between layers. The slab's free faces can set its gap. The melt's height is fixed by an assumed volume for each oxide, which the added thickness mostly repeats.", "note": "This is one small glass. Its step scatters from glass to glass by 0.6 to 1.2 V, depending on the layer, so only the mean of many is a prediction. A state's shares are as the DFT code divides it among the atoms, and another division would give other shares.", "zero_of_the_shifts": "The blank only adds HfO₂ to HfO₂, which should shift nothing, yet its vacuum step lies 0.26 ± 0.05 V from that of the stack with no layer, for an unknown cause. So the zero of these shifts is unsure by about that much, and those from the blank were mostly more negative than the measured ones.", "threshold_shift_of_all_cells_V": {"mean": -0.465, "standard_error": 0.065, "cells": 127, "mean_from_the_stack_with_no_layer": -0.205}, "r2SCAN": {"vacuum_step_hafnia_less_silica_eV": -0.713, "slab_gap_eV": 3.714, "highest_filled_state_shares": {"Si": 0.0, "O": 0.95, "Hf": 0.05, "Sr": 0.0, "Ta": 0.0}, "lowest_empty_state_shares": {"Si": 0.0, "O": 0.38, "Hf": 0.23, "Sr": 0.01, "Ta": 0.38}, "threshold_shift_V": -1.309, "largest_force_left_eV_per_angstrom": 0.086, "dopants": {"Sr": {"effective_coordination_number": 5.17, "oxygen_bond_angstrom": 2.576, "share_of_its_oxygens_on_Si": 0.31, "share_of_its_oxygens_on_Hf": 0.54}, "Ta": {"effective_coordination_number": 5.43, "oxygen_bond_angstrom": 1.956, "share_of_its_oxygens_on_Si": 0.19, "share_of_its_oxygens_on_Hf": 0.67}}, "Si_O_Si_bridges": 44, "oxygens_on_one_Si": 8, "O_O_bonds": 0}, "structure_from_the_learned_potentials": {"cell_angstrom": [10.5, 10.5, 30.0], "elements": "Si O Si O Si O Si Si O O O Si O Si O O O Si O O O O Si O Si O O O O Si O O O O O O Si Si Si Si Si O O O O O Si O O O O O O O O O Si O O O Si Si O O O Si O Si O O Si Si O O Hf Hf O O Hf O Hf O O O O Hf Hf O Hf O Hf O O Hf O O O O O Hf O Hf O O O O Hf O O O O Hf O O Hf O O Hf Hf O O Hf O Hf Hf O Hf O O O Hf O O O Hf O O O O O O Hf Hf O O Sr O O O Sr Ta O O Ta O O O O Ta Ta O O O O Ta O O Ta O", "tags": "0101000011111101111111011001100100101110100001111000001000010100110100101212211221211221122211122111212111112212111122111222121212212212221212221111111111111111111111111", "positions_angstrom": [[3.743, 9.258, 7.486], [5.011, 3.911, 11.065], [0.996, 9.025, 6.644], [3.415, 1.762, 11.066], [5.669, 6.847, 7.652], [3.729, 0.395, 7.699], [1.188, 6.043, 6.325], [9.689, 3.949, 6.093], [6.734, 4.144, 17.535], [1.552, 7.552, 13.511], [9.159, 4.255, 12.872], [8.749, 1.362, 9.534], [10.03, 6.542, 12.068], [1.924, 5.239, 10.465], [6.398, 7.084, 9.077], [4.514, 7.544, 13.343], [4.283, 1.815, 15.838], [9.779, 5.664, 13.44], [0.388, 4.754, 10.142], [9.159, 0.178, 10.572], [6.017, 5.214, 13.197], [2.699, 1.381, 13.682], [3.985, 4.706, 6.446], [9.288, 1.517, 12.776], [2.703, 0.775, 12.165], [5.349, 4.508, 5.52], [6.988, 3.467, 7.354], [8.925, 2.713, 10.472], [3.458, 9.843, 12.336], [10.188, 5.199, 8.759], [9.614, 4.097, 7.721], [1.114, 0.612, 11.75], [8.946, 6.193, 9.044], [3.477, 3.138, 6.685], [2.312, 5.333, 12.028], [4.702, 2.614, 8.766], [6.321, 4.406, 11.835], [9.802, 8.037, 11.493], [3.99, 3.027, 10.186], [4.295, 1.884, 7.382], [8.689, 2.914, 12.092], [2.595, 9.152, 6.336], [4.532, 5.652, 7.696], [8.241, 4.316, 5.388], [0.747, 9.041, 8.255], [2.799, 4.052, 9.803], [1.948, 6.0, 13.453], [9.294, 1.767, 15.772], [9.352, 6.82, 14.485], [8.18, 1.117, 6.35], [0.695, 7.567, 5.978], [9.844, 1.242, 8.359], [0.072, 10.287, 6.156], [0.232, 5.026, 5.507], [0.59, 8.499, 10.616], [2.716, 5.594, 5.921], [6.854, 4.629, 6.203], [5.634, 1.477, 6.569], [7.288, 1.22, 8.761], [7.079, 3.009, 12.251], [9.772, 1.103, 6.708], [10.042, 0.296, 11.934], [5.046, 8.304, 7.149], [3.22, 8.6, 8.879], [7.225, 5.397, 10.909], [7.69, 6.647, 9.968], [6.85, 6.189, 6.712], [1.677, 8.207, 9.398], [0.929, 5.877, 7.936], [10.278, 2.436, 5.909], [4.553, 9.182, 13.411], [7.044, 1.832, 7.264], [9.777, 9.301, 12.645], [3.003, 3.104, 22.599], [0.324, 8.265, 14.949], [1.754, 6.596, 24.186], [5.858, 4.851, 24.609], [0.146, 7.048, 18.405], [0.76, 10.239, 20.482], [0.608, 4.847, 24.612], [1.755, 3.099, 24.185], [6.562, 9.751, 16.713], [8.252, 3.098, 22.6], [5.976, 9.829, 13.323], [9.874, 4.81, 21.051], [9.666, 8.347, 23.081], [7.004, 3.099, 24.186], [8.658, 6.633, 19.714], [0.131, 6.53, 20.417], [0.61, 8.347, 24.606], [4.417, 8.351, 23.081], [5.532, 10.1, 22.796], [4.132, 4.862, 20.925], [3.164, 3.223, 20.296], [7.843, 9.19, 19.266], [0.61, 1.349, 24.608], [8.252, 6.602, 22.599], [1.942, 1.333, 19.758], [6.818, 1.933, 16.68], [1.907, 8.127, 18.217], [3.051, 4.852, 24.558], [4.814, 8.763, 16.9], [0.28, 6.595, 22.796], [9.966, 1.266, 20.928], [2.088, 6.737, 19.851], [7.76, 6.85, 17.308], [6.738, 9.526, 20.874], [4.973, 8.368, 21.04], [0.282, 3.099, 22.795], [3.001, 10.098, 22.598], [5.884, 6.127, 19.416], [9.667, 4.847, 23.082], [1.485, 7.56, 16.323], [3.801, 3.653, 18.306], [10.184, 3.071, 20.016], [10.267, 8.445, 20.976], [8.302, 1.352, 24.557], [1.753, 10.097, 24.183], [9.023, 8.209, 18.016], [1.427, 4.004, 19.838], [10.367, 2.587, 18.024], [9.667, 1.35, 23.082], [5.859, 1.349, 24.611], [7.003, 6.6, 24.184], [10.461, 0.659, 16.894], [3.052, 8.349, 24.556], [4.111, 6.754, 20.165], [3.051, 1.351, 24.551], [0.31, 9.714, 18.532], [8.298, 4.85, 24.554], [4.417, 4.85, 23.082], [8.518, 3.868, 19.081], [8.302, 8.35, 24.558], [8.251, 10.101, 22.6], [3.723, 0.276, 19.398], [5.531, 3.1, 22.797], [3.002, 6.6, 22.599], [5.86, 8.352, 24.608], [5.35, 9.549, 18.874], [0.278, 10.098, 22.796], [2.496, 9.268, 19.949], [4.419, 1.349, 23.08], [7.005, 10.099, 24.187], [5.531, 6.601, 22.794], [6.744, 0.782, 20.222], [1.215, 4.282, 16.589], [1.055, 10.183, 15.258], [2.146, 6.72, 9.885], [9.422, 9.235, 16.296], [7.547, 0.31, 14.682], [4.914, 6.023, 14.514], [5.436, 7.177, 15.849], [9.278, 4.421, 16.364], [2.823, 0.683, 15.457], [3.841, 7.435, 18.171], [4.961, 4.428, 15.666], [4.216, 1.494, 20.911], [8.328, 7.916, 10.791], [6.77, 0.464, 18.227], [7.457, 5.614, 18.669], [3.101, 9.964, 17.359], [0.704, 5.105, 14.053], [8.603, 0.921, 18.103], [3.066, 5.596, 14.548], [8.539, 3.003, 17.179], [5.07, 1.486, 18.314], [3.969, 9.52, 15.002], [5.108, 3.119, 17.017], [1.691, 1.773, 16.498]]}, "structure_after_r2SCAN": {"cell_angstrom": [10.5, 10.5, 30.0], "elements": "Si O Si O Si O Si Si O O O Si O Si O O O Si O O O O Si O Si O O O O Si O O O O O O Si Si Si Si Si O O O O O Si O O O O O O O O O Si O O O Si Si O O O Si O Si O O Si Si O O Hf Hf O O Hf O Hf O O O O Hf Hf O Hf O Hf O O Hf O O O O O Hf O Hf O O O O Hf O O O O Hf O O Hf O O Hf Hf O O Hf O Hf Hf O Hf O O O Hf O O O Hf O O O O O O Hf Hf O O Sr O O O Sr Ta O O Ta O O O O Ta Ta O O O O Ta O O Ta O", "tags": "0101000011111101111111011001100100101110100001111000001000010100110100101212211221211221122211122111212111112212111122111222121212212212221212221111111111111111111111111", "positions_angstrom": [[3.743, 9.258, 7.486], [5.007, 3.893, 11.074], [0.996, 9.025, 6.644], [3.337, 1.8, 10.942], [5.669, 6.847, 7.652], [3.729, 0.395, 7.699], [1.188, 6.043, 6.325], [9.689, 3.949, 6.093], [6.648, 4.265, 17.373], [1.478, 7.654, 13.348], [9.171, 4.278, 12.837], [8.737, 1.374, 9.522], [10.004, 6.534, 11.984], [1.923, 5.263, 10.454], [6.398, 7.084, 9.077], [4.458, 7.62, 13.142], [4.22, 1.93, 15.644], [9.746, 5.711, 13.395], [0.402, 4.734, 10.128], [9.088, 0.175, 10.552], [6.043, 5.311, 13.116], [2.658, 1.452, 13.518], [3.985, 4.706, 6.446], [9.284, 1.54, 12.726], [2.636, 0.818, 12.032], [5.349, 4.508, 5.52], [6.988, 3.467, 7.354], [8.912, 2.731, 10.443], [3.365, 9.877, 12.152], [10.188, 5.199, 8.759], [9.614, 4.097, 7.721], [1.053, 0.649, 11.616], [8.946, 6.193, 9.044], [3.477, 3.138, 6.685], [2.318, 5.353, 12.014], [4.702, 2.614, 8.766], [6.324, 4.42, 11.81], [9.781, 8.046, 11.461], [3.98, 3.069, 10.153], [4.295, 1.884, 7.382], [8.694, 2.946, 12.063], [2.595, 9.152, 6.336], [4.532, 5.652, 7.696], [8.241, 4.316, 5.388], [0.747, 9.041, 8.255], [2.838, 4.136, 9.752], [1.915, 6.116, 13.386], [9.192, 1.877, 15.557], [9.296, 6.916, 14.366], [8.18, 1.117, 6.35], [0.695, 7.567, 5.978], [9.844, 1.242, 8.359], [0.072, 10.287, 6.156], [0.232, 5.026, 5.507], [0.56, 8.538, 10.595], [2.716, 5.594, 5.921], [6.854, 4.629, 6.203], [5.634, 1.477, 6.569], [7.288, 1.22, 8.761], [7.086, 3.032, 12.262], [9.772, 1.103, 6.708], [10.007, 0.313, 11.881], [5.046, 8.304, 7.149], [3.22, 8.6, 8.879], [7.239, 5.357, 10.845], [7.689, 6.645, 9.961], [6.85, 6.189, 6.712], [1.671, 8.234, 9.408], [0.929, 5.877, 7.936], [10.278, 2.436, 5.909], [4.482, 9.257, 13.221], [7.044, 1.832, 7.264], [9.755, 9.324, 12.608], [2.908, 3.284, 22.366], [0.234, 8.422, 14.76], [1.659, 6.776, 23.952], [5.762, 5.031, 24.376], [0.031, 7.202, 18.184], [0.664, 10.41, 20.272], [0.513, 5.027, 24.379], [1.66, 3.278, 23.952], [6.484, 9.884, 16.514], [8.157, 3.278, 22.367], [5.897, 9.917, 13.091], [9.803, 4.976, 20.819], [9.571, 8.526, 22.848], [6.909, 3.279, 23.953], [8.537, 6.831, 19.52], [0.02, 6.707, 20.201], [0.515, 8.527, 24.373], [4.322, 8.53, 22.848], [5.436, 10.28, 22.563], [4.028, 5.035, 20.694], [3.078, 3.394, 20.071], [7.727, 9.363, 19.03], [0.515, 1.529, 24.375], [8.156, 6.782, 22.366], [1.862, 1.495, 19.533], [6.737, 2.069, 16.45], [1.792, 8.283, 18.018], [2.956, 5.032, 24.324], [4.733, 8.894, 16.708], [0.185, 6.775, 22.563], [9.882, 1.443, 20.697], [1.973, 6.901, 19.639], [7.714, 6.961, 17.083], [6.646, 9.695, 20.66], [4.874, 8.54, 20.811], [0.187, 3.279, 22.562], [2.906, 10.278, 22.365], [5.784, 6.318, 19.195], [9.572, 5.027, 22.849], [1.413, 7.747, 16.125], [3.705, 3.802, 18.079], [10.106, 3.244, 19.787], [10.165, 8.627, 20.742], [8.206, 1.532, 24.324], [1.658, 10.277, 23.95], [8.917, 8.373, 17.799], [1.344, 4.161, 19.563], [10.277, 2.741, 17.791], [9.572, 1.529, 22.849], [5.764, 1.529, 24.378], [6.908, 6.78, 23.951], [10.375, 0.818, 16.675], [2.957, 8.529, 24.323], [4.003, 6.924, 19.945], [2.956, 1.531, 24.318], [0.215, 9.874, 18.312], [8.203, 5.03, 24.321], [4.322, 5.03, 22.849], [8.491, 4.083, 18.828], [8.207, 8.529, 24.324], [8.156, 10.28, 22.367], [3.634, 0.434, 19.195], [5.436, 3.279, 22.564], [2.907, 6.779, 22.366], [5.765, 8.532, 24.375], [5.247, 9.704, 18.652], [0.183, 10.278, 22.563], [2.394, 9.432, 19.731], [4.324, 1.529, 22.847], [6.91, 10.279, 23.954], [5.436, 6.781, 22.561], [6.63, 0.939, 20.0], [1.199, 4.419, 16.494], [0.976, 10.331, 15.061], [2.109, 6.751, 9.894], [9.327, 9.379, 16.078], [7.41, 0.45, 14.481], [4.881, 6.158, 14.366], [5.413, 7.306, 15.689], [9.187, 4.525, 16.053], [2.758, 0.791, 15.312], [3.735, 7.592, 17.961], [4.901, 4.529, 15.461], [4.129, 1.676, 20.686], [8.296, 7.929, 10.78], [6.689, 0.617, 18.007], [7.366, 5.782, 18.476], [3.026, 10.125, 17.139], [0.689, 5.207, 14.006], [8.516, 1.101, 17.911], [3.02, 5.808, 14.517], [8.449, 3.164, 16.944], [4.992, 1.631, 18.11], [3.903, 9.612, 14.802], [5.032, 3.249, 16.823], [1.619, 1.916, 16.305]]}, "run_times": ["melt and quench of 2 cells with the learned potential PET-MAD, 64 runs (169 atoms): 2,132 to 3,980 s each on 4 vCPUs (AMD EPYC, Intel Xeon).", "r²SCAN relaxation, 128 runs (169 atoms): 130 to 752 s each on 16 vCPUs (AMD EPYC, Intel Xeon).", "HSE06 single point, 4 runs (169 atoms): 419 to 652 s each on 16 vCPUs (AMD EPYC)."]}